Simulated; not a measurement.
{"formula": "K2NpSnSe4", "space_group": "P2/m", "property": "Mössbauer parameters", "of": {"nucleus": "119Sn"}, "method": {"name": "r²SCAN+rVV10", "program": "dft", "known_error": "In our tests its isomer shifts missed 27 measured ones by 0.12 mm/s on average, and its splittings were typically a quarter off, and too large for tin(II)."}, "notes": ["The parameters are for atoms at rest. Velocities are for the γ ray of 23.87 keV. The splitting has the sign of eQVzz, for the excited level's tabulated quadrupole moment Q of −132 mb (Stone, IAEA, INDC(NDS)-0833, 2021).", "The hyperfine field rests on the calculated magnetic order, leaves out its orbital and dipolar parts, and isn't given as a value. At Sb in Pd₂MnSb it was 15% too large (Phys. Rev. C 13, OSTI 7362589).", "The isomer shift is against CaSnO₃ or SnO₂, from the density at the nucleus by a straight line that is fitted to the measured shifts of 27 sites. How well it ranks similar crystals hasn't been tested.", "Spin–orbit coupling is left out, which can move the gradients at and beside Np and Sn. In our tests it moved some heavy elements' by next to nothing, and Bi's in Bi₂Se₃ by over half.", "The gradients are those of the magnetic state, whose order, uneven filling of the orbitals or slight distortion can give a site a gradient or an asymmetry that the structure's symmetry forbids.", "The remaining notes are on the crystal's structure and ground state.", "A partly filled 5f shell has several states in r²SCAN, and a calculation can end in one that is up to 0.1 eV per atom above the lowest, with another gap and another ranking of the magnetic orders.", "The ground state's moments on neptunium are the spins alone, without the orbital moments that spin–orbit coupling brings. The real moments on neptunium, and their order, may be quite different, or they may vanish.", "r²SCAN puts the filled 5f levels of neptunium too high and the empty ones too low, so the real gap may be much wider than r²SCAN's.", "r²SCAN+rVV10 can choose the wrong magnetic order, or give one to a crystal that really has none."], "values": {"sites": {"Sn": {"isomer_shift_mm_per_s": 3.77, "quadrupole_splitting_mm_per_s": -0.16, "Vzz_1e21_V_per_m2": 1.94, "asymmetry": 0.03, "Vzz_axis": "at 19° to its shortest bond (to Se)", "contact_hyperfine_field_T": null}}}, "structure": {"cell": {"a": 7.511, "b": 4.262, "c": 7.798, "beta": 107.71}, "sites": [["K", "1a", 0, 0, 0], ["K", "1e", 0.5, 0.5, 0], ["Np", "1f", 0, 0.5, 0.5], ["Sn", "1g", 0.5, 0, 0.5], ["Se", "2m", 0.2249, 0, 0.7065], ["Se", "2n", 0.2458, 0.5, 0.2926]], "relaxed_in": "r²SCAN+rVV10", "starting_structure": "a calculated one from the Alexandria database"}, "ground_state": {"method": "r²SCAN+rVV10", "program": "dft", "energy_above_hull_meV_per_atom": 13, "magnetic_order": "antiferromagnetic"}, "notes_on_the_results": {"notes": ["At Sn the calculation gives a contact hyperfine field of zero.", "By Löwdin's projections, Sn's valence shell holds 1.88 s and 1.69 p electrons, of which the p orbital along the axis of Vzz holds 0.54 electrons, and the two across it 0.58 each on average. These counts move charge from anions to cations, so they compare only between sites with like neighbours, and to about 0.03 electron. In our tests an imbalance of under 0.2 electron followed the gradient poorly. In a few test crystals an s electron was worth about +3.6 mm/s of shift, and a p electron −0.4."]}, "run_times": {"this_property": ["r²SCAN+rVV10 single point with electric field gradients (16 atoms, 80 k-points, spin-polarised): 62 s on 16 vCPUs (AMD EPYC).", "r²SCAN+rVV10 single point (16 atoms, 80 k-points, spin-polarised): 4.5 min on 16 vCPUs (Intel Xeon).", "Together these used 89 vCPU-minutes."]}}